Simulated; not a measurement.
{"formula": "Rh4CuZn5", "space_group": "P4/mmm", "property": "orbital make-up of the electronic states", "method": {"name": "r²SCAN, with Löwdin's projections of the states", "program": "our DFT code", "known_error": "In our tests on 61 crystals, our DFT code and VASP agreed within 0.05 eV on a centre and 1 point on a share nine times in ten, but another choice of orbitals often changes a share by 10 to 60% of itself, and typically moves a centre by 0.1 eV, or by 0.3 for an early metal's d and 0.7 for a metal's p."}, "notes": ["Our DFT code projects the states on free atoms' orbitals, made orthogonal by Löwdin's method, and our own script averages over energy, so counts and shares are approximate.", "A shell's centre is the mean energy of the middle 80% of its filled states, over all its element's atoms, and its marks are the means around their 10% and 90% points. Its count includes its share of the bonds, so a formally empty shell has one too.", "In our tests against measurement (in arXiv:1505.05245 and arXiv:2007.11150), r²SCAN put the d states of Zn and Cd 1.6 to 3.2 eV too high.", "Energies are from the Fermi level, and states are counted down to −12 eV, or −17 for Zn 3d. A shell may have gaps between its marks, so its centre is a mean and needn't be a level. Weight in a distant band can pull a mark far out, and the centre too.", "Densities of states are of both spins, and are converged to about 5%, except beside narrow peaks and in dips. Those at the Fermi level are averaged over about 0.1 eV, so beside a steep edge they take in its tail.", "The rest of the states lies in shells that aren't named, such as most elements' outer s, or in no orbital, as between the atoms. Most metals' empty p shells aren't projected on, so their neighbours' counts and shares take in part of that weight."], "structure": {"cell": {"a": 3.005, "c": 14.554}, "sites": [["Rh", "2g", 0, 0, 0.1938], ["Rh", "2g", 0, 0, 0.3987], ["Cu", "1a", 0, 0, 0], ["Zn", "1d", 0.5, 0.5, 0.5], ["Zn", "2h", 0.5, 0.5, 0.0973], ["Zn", "2h", 0.5, 0.5, 0.2976]], "relaxed_in": "r²SCAN", "starting_structure": "a calculated one from the Alexandria database"}, "values": {"filled_shells": {"Rh 4d": {"electrons_per_atom": 8.7, "centre_eV": -2.03, "lower_mark_eV": -4.8, "upper_mark_eV": -0.5}, "Cu 3d": {"electrons_per_atom": 9.8, "centre_eV": -3.37, "lower_mark_eV": -4.6, "upper_mark_eV": -2.4}, "Zn 3d": {"electrons_per_atom": 10.0, "centre_eV": -6.95, "lower_mark_eV": -7.5, "upper_mark_eV": -6.0}}, "states_at_the_fermi_level_per_eV_per_atom": 0.36, "mean_states_per_eV_per_atom_in_ranges_from_the_fermi_level": {"−1.5 to 0 eV": 1.07, "−0.3 to 0 eV": 0.47, "0 to 0.3 eV": 0.34, "0 to 1.5 eV": 0.28}, "shares_at_the_fermi_level_percent": {"Rh 4d": 66, "Zn 3d": 2, "Cu 3d": 1, "the rest": 31}, "states_at_the_fermi_level_per_eV_per_atom_of_its_element": {"Rh 4d": 0.59, "Cu 3d": 0.053, "Zn 3d": 0.017}}, "ground_state": {"method": "r²SCAN", "program": "our DFT code", "energy_above_hull_meV_per_atom": 29, "magnetic_order": "none"}, "notes_on_the_results": {"notes": ["Within 1.5 eV of the Fermi level the density of states, per eV and atom and averaged over about 0.1 eV, is highest (1.56) at −0.60 eV. It stays above half of that from −2.08 to −0.28 eV, which reaches beyond those 1.5 eV. Within 1.5 eV of the Fermi level it is lowest (0.22) at +0.90 eV."]}, "run_times": {"this_property": ["Our DFT code, r²SCAN single point with density of states (10 atoms, 432 k-points, 2,420-point k-mesh for the density of states): 18 s on 16 vCPUs (AMD EPYC)."]}}